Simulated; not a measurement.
{"formula": "Sr3Nb4O12", "space_group": "Im-3", "property": "orbital make-up of the electronic states", "method": {"name": "r²SCAN, with Löwdin's projections of the states", "program": "our DFT code", "known_error": "In our tests on 61 crystals, our DFT code and VASP agreed within 0.05 eV on a centre and 1 point on a share nine times in ten, but another choice of orbitals often changes a share by 10 to 60% of itself, and typically moves a centre by 0.1 eV, or by 0.3 for an early metal's d and 0.7 for a metal's p."}, "notes": ["Our DFT code projects the states on free atoms' orbitals, made orthogonal by Löwdin's method, and our own script averages over energy, so counts and shares are approximate.", "A shell's centre is the mean energy of the middle 80% of its filled states, over all its element's atoms, and its marks are the means around their 10% and 90% points. Its count includes its share of the bonds, so a formally empty shell has one too.", "What a shell has below the lowest energy that is counted, as in the 2s bands of N, O and F, is left out, so its count can be short.", "Energies are from the Fermi level, and states are counted down to −12 eV. A shell may have gaps between its marks, so its centre is a mean and needn't be a level. Weight in a distant band can pull a mark far out, and the centre too.", "Densities of states are of both spins, and are converged to about 5%, except beside narrow peaks and in dips. Those at the Fermi level are averaged over about 0.1 eV, so beside a steep edge they take in its tail.", "The rest of the states lies in shells that aren't named, such as most elements' outer s, or in no orbital, as between the atoms. Most metals' empty p shells aren't projected on, so their neighbours' counts and shares take in part of that weight.", "The empty d shell of Sr is projected on for the shares, and not for the counts.", "The d shell of Sr is wide enough to take in part of the neighbours' states, so its weight at the Fermi level can be too high."], "structure": {"cell": {"a": 7.994}, "sites": [["Sr", "6b", 0, 0.5, 0.5], ["Nb", "8c", 0.25, 0.25, 0.25], ["O", "24g", 0, 0.2458, 0.2661]], "relaxed_in": "r²SCAN", "starting_structure": "a calculated one from the Alexandria database"}, "values": {"filled_shells": {"Nb 4d": {"electrons_per_atom": 2.7, "centre_eV": -6.03, "lower_mark_eV": -8.0, "upper_mark_eV": -0.6}, "O 2p": {"electrons_per_atom": 5.0, "centre_eV": -5.43, "lower_mark_eV": -7.5, "upper_mark_eV": -3.8}}, "states_at_the_fermi_level_per_eV_per_atom": 0.2, "mean_states_per_eV_per_atom_in_ranges_from_the_fermi_level": {"−1.5 to 0 eV": 0.07, "−0.3 to 0 eV": 0.18, "0 to 0.3 eV": 0.21, "0 to 1.5 eV": 0.31}, "shares_at_the_fermi_level_percent": {"Nb 4d": 86, "O 2p": 11, "Sr 4d": 2, "the rest": 1}, "states_at_the_fermi_level_per_eV_per_atom_of_its_element": {"Sr 4d": 0.023, "Nb 4d": 0.79, "O 2p": 0.034}}, "ground_state": {"method": "r²SCAN", "program": "our DFT code", "energy_above_hull_meV_per_atom": 2, "magnetic_order": "none"}, "notes_on_the_results": {"notes": ["Within 1.5 eV of the Fermi level the density of states, per eV and atom and averaged over about 0.1 eV, is highest (0.51) at the upper end of that range. Unaveraged, it is under 0.002, as in a gap or a very light band, from about −3.27 to −0.72 eV."]}, "run_times": {"this_property": ["Our DFT code, r²SCAN single point with density of states, 2 runs (19 atoms, 7×7×7 k-mesh, 12×12×12 k-mesh for the density of states): 19 to 21 s each on 16 vCPUs (AMD EPYC).", "Of these, the runs added for the analysis of the shells (methods run: r²SCAN) used 5.1 vCPU-minutes.", "Of these, the runs added for the analysis of the Fermi level (methods run: r²SCAN) used 5.6 vCPU-minutes.", "A calculation may also rest on runs that weren't added for it."]}}